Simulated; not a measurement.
{"formula": "LiBH4", "space_group": "Pnma", "property": "the cohesive energy, and the share of it that comes from correlation", "method": {"name": "AFQMC on cohesion, starting from the crystal as relaxed in r²SCAN", "program": "Our DFT code; VASP 6.6.1", "as_run": ["Our DFT code calculated the energy by auxiliary-field quantum Monte Carlo (AFQMC) for the structure that r²SCAN relaxed, in a supercell of 48 atoms at one k-point, with a basis made from PBEsol's orbitals. VASP carried it to the infinite crystal by the random-phase approximation (RPA) on Hartree–Fock orbitals."], "by_quantity": ["cohesive energy: AFQMC"], "in_general": "Auxiliary-field quantum Monte Carlo (AFQMC), without a constraint, in a supercell of up to 168 electrons, carried to the infinite crystal by Hartree–Fock and the random-phase approximation (RPA). It leaves out vibrations and spin–orbit coupling. Our DFT code does the random walk, with harder atomic datasets than a ground state's, at their own cutoff. VASP gives Hartree–Fock and the RPA. Our own scripts choose the supercells, extrapolate in the basis and the k-mesh, and add the parts.", "caveats": ["The error is judged from tests against measurements, the walk's noise and the supercell's shape."]}, "notes": ["Our DFT code calculated the energy by auxiliary-field quantum Monte Carlo (AFQMC) for the structure that r²SCAN relaxed, in a supercell of 48 atoms at one k-point, with a basis made from PBEsol's orbitals. VASP carried it to the infinite crystal by the random-phase approximation (RPA) on Hartree–Fock orbitals.", "The error is judged from tests against measurements, the walk's noise and the supercell's shape. Much of it cancels between two forms of one formula, whose corrections have differed by about 0.02 eV per atom in our runs. The walk had 208 orbitals, and was carried to a complete basis by walking with more for each electron in a cell of 24 atoms."], "caution": "Some of these results are doubtful; see the notes after them.", "structure": {"cell": {"a": 7.189, "b": 4.369, "c": 6.548}, "sites": [["Li", "4c", 0.1563, 0.25, 0.1138], ["B", "4c", 0.3105, 0.25, 0.4257], ["H", "4c", 0.4038, 0.25, 0.2695], ["H", "4c", 0.4105, 0.25, 0.5757], ["H", "8d", 0.2099, 0.0258, 0.4243]], "relaxed_in": "r²SCAN", "starting_structure": "a calculated one from the Materials Project"}, "values": {"cohesive_energy_by_AFQMC_in_eV_per_atom": 3.22, "correction_by_AFQMC_to_the_cohesive_energy_in_eV_per_atom": -0.01, "share_of_the_cohesive_energy_that_comes_from_correlation_in_%": 22}, "notes_on_the_results": {"notes": ["Cohesive energy by AFQMC: 3.22 ± 0.06 eV per atom, from free atoms that are calculated in the same way, without zero-point motion.", "r²SCAN itself gives 3.23 eV per atom, so the correction by AFQMC is −0.01 ± 0.06.", "That correction is no more than its error, so it doesn't settle whether the two methods disagree.", "On the same structure, Hartree–Fock gives 2.51 eV per atom, and with the RPA's correlation on its orbitals it gives 3.06. The walk adds 0.16 to that, since at a complete basis the RPA overstates the free atoms' correlation more than the crystal's. So correlation gives 22 ± 1% of the cohesive energy."], "on_the_method": {"uncertainty_of_the_calculation": {"cohesive energy": "0.06 eV per atom"}}}, "run_times": {"this_calculation": ["Our DFT code, PBEsol ground state (24 atoms, 12 k-points): 3 s on 4 vCPUs (Intel Xeon).", "Our DFT code, free-projection AFQMC energy with its PBEsol orbitals, 2 runs (1 k-point): 16 min (48 atoms, 64 correlated electrons, 208 orbitals, statistical error of 0.2 meV per atom) and 19 min (24 atoms, 32 correlated electrons, 368 orbitals, statistical error of 0.3 meV per atom) on 32 vCPUs.", "Our DFT code, free-projection AFQMC energy with its PBEsol orbitals, 2 runs (24 atoms, 1 k-point, 32 correlated electrons): 4.4 min (104 orbitals, statistical error of 0.1 meV per atom) and 10 min (192 orbitals, statistical error of 0.2 meV per atom) on 16 vCPUs (Intel Xeon)."]}}